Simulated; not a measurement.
{"formula": "CoO", "space_group": "Fm-3m", "property": "sound speeds, the Debye temperature, and rough estimates of the thermal conductivity", "method": {"name": "Christoffel's equation for sound, starting from the crystal as relaxed in r²SCAN", "program": "VASP 6.6.1", "run_in": "r²SCAN", "by_quantity": ["Debye temperature, longitudinal speed of sound, transverse speed of sound: r²SCAN, from the elastic constants"], "in_general": "The elastic constants, from strained cells in the ground state's own method, give the speeds and the Debye temperature. Cahill's model gives the conductivity of a glass, and Slack's formula a rough one for the crystal, with no scattering calculated and the anharmonicity guessed from Poisson's ratio. In our test on 51 measured crystals, with r²SCAN's elastic constants, Slack's was typically off by a factor of 2.6, either way. The ground state's own program gives the stresses. Our own scripts fit the elastic constants to them, and apply the published formulas.", "as_run": ["These figures are from a single magnetic domain's constants, so the speeds along each axis depend on which domain that is."]}, "values": {"longitudinal_sound_speed_of_a_polycrystal_in_km/s": 6.61, "shear_sound_speed_of_a_polycrystal_in_km/s": 3.19, "Debye_mean_of_the_sound_speeds_in_km/s": 3.58, "highest_sound_speed_in_any_direction_in_km/s": 6.82, "lowest_sound_speed_in_any_direction_in_km/s": 2.84, "acoustic_impedance_of_a_polycrystal_in_MRayl": 43.4, "Debye_temperature_from_the_elastic_constants_in_K": 504, "least_lattice_thermal_conductivity_at_300_K_by_Cahill's_model_in_W/(m_K)": 1.3, "lattice_thermal_conductivity_at_300_K_by_Slack's_formula_in_W/(m_K)": 14.3}, "structure": {"cell": {"a": 4.232}, "sites": [["Co", "4a", 0, 0, 0], ["O", "4b", 0.5, 0.5, 0.5]], "relaxed_in": "r²SCAN", "starting_structure": "a measured one from the Crystallography Open Database"}, "notes_on_the_results": {"notes": ["Sound, from the elastic constants by VASP's r²SCAN: in a polycrystal 6.61 km/s lengthwise and 3.19 in shear, from a bulk modulus of 198 GPa, a shear modulus of 67.0 GPa and a density of 6.57 g/cm³. Its acoustic impedance is 43.4 MRayl.", "The three waves' speeds in km/s are 6.73, 3.18 and 3.07 along a. Over all directions they range from 2.84 to 6.82.", "Debye temperature: 504 K, from a mean speed of 3.58 km/s, which is over the single crystal's directions and weights the slowest waves most.", "Cahill's model gives 1.30 W/(m K) at 300 K for the conductivity that its lattice would have as a glass, which is roughly the least that it could have.", "Slack's formula gives 14 W/(m K) at 300 K, for 2 atoms in the primitive cell and a Grüneisen parameter of 2.11, which is only guessed from Poisson's ratio, 0.35. No scattering of phonons was calculated.", "Its magnetic order has less symmetry than the crystal. These figures are from a single magnetic domain's constants, so the speeds along each axis depend on which domain that is."]}, "run_times": {"this_calculation": ["The learned potential PET-OMat, finite-difference Hessian to precondition DFT's relaxation, 5 runs (4 atoms): 1 s each on 4 vCPUs (AMD EPYC), summing to 5 s.", "VASP, r²SCAN relaxation in a fixed cell for the elastic constants, 5 runs (4 atoms, 1,372 k-points, spin-polarised, 1 step): 12 to 33 min each on 16 vCPUs, summing to 2.0 h.", "Together these used 32 vCPU-hours."]}}